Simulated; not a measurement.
{"formula": "Co6GeSi", "space_group": "P4/mmm", "property": "magnetic moments under pressure", "method": {"name": "r²SCAN, from cells of slightly less and more volume with the shape and atoms relaxed, at 0 K", "program": "dft", "known_error": "In our tests of r²SCAN on three strongly magnetic metals, the net moment's fall with pressure was within 12% of the measured one in two of them, but three times too small in YFe₂, and in 29 crystals whose d ln m/d ln V was 1 or more, another meta-GGA found no magnetic order in half, and typically differed by a factor of two in the rest."}, "notes": ["The remaining notes are on the crystal's structure and ground state.", "r²SCAN puts the magnetic metals Cr, Fe and Co too low in energy beside many of their compounds, so one that has been made can seem unstable, most of all where that element is among its competing phases.", "r²SCAN can give a metal moments that are too large, or that the real one lacks, and can choose the wrong order."], "caution": "The crystal's structure or ground state is in some doubt; see the notes after the results.", "values": {"log_moment_slope_with_log_volume": 0.52, "hydrostatic_bulk_modulus_GPa": 203}, "structure": {"cell": {"a": 3.949, "c": 5.741}, "sites": [["Co", "1a", 0, 0, 0], ["Co", "1b", 0, 0, 0.5], ["Co", "4i", 0, 0.5, 0.2598], ["Ge", "1c", 0.5, 0.5, 0], ["Si", "1d", 0.5, 0.5, 0.5]], "relaxed_in": "r²SCAN", "starting_structure": "a guess, made by putting other elements into another crystal's structure, and relaxing or resizing it with learned potentials"}, "ground_state": {"method": "r²SCAN", "program": "dft", "energy_above_hull_meV_per_atom": 40, "magnetic_order": "ferromagnetic"}, "notes_on_the_results": {"notes": ["With 2% less and more volume (steps of 0.02 in ln V), and the shape and atoms relaxed, in the same magnetic order, the pressure changes by +4.26 and −3.88 GPa, which is a bulk modulus of 203 GPa. Each 1% of volume changes a by 0.31% and c by 0.37%.", "The integral of the spin density's size, which is 1.39 μB per atom, changes by −1.04% when squeezed and by +1.03% when stretched, so d ln m/d ln V is 0.52. The net moment changes by −0.088 and +0.087 μB per formula unit.", "The remaining notes are on the crystal's structure and ground state.", "The crystal's relaxation moved far from the starting structure."]}, "run_times": {"this_property": ["r²SCAN relaxation in a fixed cell, 7 runs (8 atoms, 972 k-points, spin-polarised): from 11 s (1 step) to 19 s (2 steps) on 16 vCPUs (AMD EPYC), summing to 1.8 min."]}}